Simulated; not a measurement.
{"formula": "CsK2PdF6", "space_group": "P2_1/c", "property": "a calculation that gave no result", "of": {"calculation": "magnetocrystalline anisotropy", "settings": {"functional": "r2SCAN", "self-consistent": false}}, "method": {"name": "magnetocrystalline anisotropy, for the crystal as relaxed in r²SCAN", "program": "dft"}, "notes": ["The remaining notes are on the crystal's structure and ground state.", "r²SCAN can choose the wrong magnetic order, or give one to a crystal that really has none."], "caution": "The crystal's structure or ground state is in some doubt; see the notes after the results.", "structure": {"cell": {"a": 6.207, "b": 6.844, "c": 10.89, "beta": 124.34}, "sites": [["Cs", "2a", 0, 0, 0], ["K", "4e", 0.2299, 0.0222, 0.7277], ["Pd", "2d", 0.5, 0, 0.5], ["F", "4e", 0.1715, 0.1391, 0.3015], ["F", "4e", 0.2494, 0.6481, 0.0175], ["F", "4e", 0.482, 0.2116, 0.62]], "relaxed_in": "r²SCAN", "starting_structure": "a calculated one from the Alexandria database"}, "ground_state": {"method": "r²SCAN", "program": "dft", "energy_above_hull_meV_per_atom": 50, "magnetic_order": "ferromagnetic", "kind_of_order_is_decided_in_this_method": false}, "notes_on_the_results": {"notes": ["The anisotropy is not settled, since second variation couldn't be solved, and self-consistent runs alone aren't made for an order of so low a symmetry. The finest k-mesh has 36 points, with a smearing of 0.05 eV.", "The remaining notes are on the crystal's structure and ground state.", "Started from a learned potential's guess instead, DFT relaxes the crystal into another form, with space group P2_1/c and 18.99 Å³ per atom, which is 4 meV per atom lower.", "The magnetic order is undecided, since the lowest states are too close to rank with confidence.", "Without a U, the gap in r²SCAN of a compound with moments on an open d shell can be several times too narrow."]}, "run_times": {"this_calculation": ["r²SCAN single point with force-theorem magnetic anisotropy, stopped by an error (20 atoms, 36 k-points, spin-polarised): 24 s on 16 vCPUs (AMD EPYC).", "r²SCAN single point (20 atoms, 36 k-points, spin-polarised): 20 s on 16 vCPUs (Intel Xeon).", "pymatgen, Ewald sums of magnetic dipoles: 1 s on 4 vCPUs (AMD EPYC).", "Together these used 12 vCPU-minutes."]}}